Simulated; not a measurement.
{"formula": "Sn2(SO4)3", "space_group": "P-1", "property": "dielectric response", "method": {"name": "r²SCAN perturbation theory, at 0 K", "program": "dft", "known_error": "In our tests against measurements, in r²SCAN, electronic permittivities of main-group and closed-shell compounds were typically 4% too high (65 crystals)."}, "notes": ["The indices and the reflectance, at normal incidence, hold well below the gap and above the vibrations, and the polarisability is by Clausius and Mossotti's relation. A single permittivity is a mean over directions, and the single index and the reflectance follow from the mean electronic permittivity. The principal indices are listed lowest first, and the birefringence is their spread.", "Tensors have x along a and y in the plane of a and b, and a Born tensor is that of the atom at its site's listed position, with a row for each direction of the field. An element's sites are numbered in the structure's order.", "The listed frequencies are harmonic, at Γ and transverse, with each degenerate set given once. Stability away from Γ wasn't calculated.", "The values leave out spin–orbit coupling.", "The remaining notes are on the crystal's structure and ground state.", "The gap in r²SCAN is typically 20 to 30% too narrow, by our tests."], "values": {"static_permittivity": null, "electronic_permittivity": 2.95, "ionic_permittivity": null, "refractive_index": 1.72, "principal_refractive_indices": [1.681, 1.729, 1.742], "birefringence": 0.06, "reflectance_below_the_gap": 0.07, "electronic_polarisability_Å3_per_formula_unit": 21.9, "static_permittivity_tensor": null, "electronic_permittivity_tensor": [[2.96, -0.08, -0.01], [-0.08, 2.91, -0.06], [-0.01, -0.06, 2.98]], "born_charges_e": [{"site": "Sn1", "mean": 4.47, "tensor": [[4.64, -0.65, -0.37], [0.5, 4.5, 0.34], [0.44, 0.42, 4.28]]}, {"site": "Sn2", "mean": 4.48, "tensor": [[4.71, -0.47, -0.39], [0.09, 4.45, -0.89], [0.57, -0.48, 4.26]]}, {"site": "Sn3", "mean": 3.51, "tensor": [[3.32, -0.27, -0.32], [-0.16, 3.2, -0.05], [0.08, 0.1, 4.01]]}, {"site": "S1", "mean": 4.08, "tensor": [[3.99, 0.28, 0.8], [-0.49, 3.75, 0.16], [-0.73, -0.34, 4.5]]}, {"site": "S2", "mean": 3.94, "tensor": [[4.12, 0.27, 0.65], [-0.35, 4.1, 0.28], [-0.55, -0.36, 3.62]]}, {"site": "S3", "mean": 4.01, "tensor": [[3.96, 0.54, 0.3], [-0.61, 4.21, -0.31], [-0.43, -0.28, 3.84]]}, {"site": "O1", "mean": -1.67, "tensor": [[-2.02, -1.29, -0.19], [-1.01, -1.99, -0.17], [0.02, -0.04, -0.99]]}, {"site": "O2", "mean": -1.73, "tensor": [[-1.18, 0.17, 0.23], [0.36, -1.28, -0.85], [0.53, -0.87, -2.72]]}, {"site": "O3", "mean": -1.77, "tensor": [[-0.96, -0.03, -0.17], [0.02, -1.64, 0.98], [-0.05, 1.19, -2.72]]}, {"site": "O4", "mean": -1.49, "tensor": [[-1.26, 0.29, 0.51], [0.5, -1.28, -0.8], [0.74, -0.51, -1.95]]}, {"site": "O5", "mean": -1.54, "tensor": [[-0.97, 0.07, 0.21], [0.22, -1.22, -0.65], [0.31, -0.74, -2.42]]}, {"site": "O6", "mean": -1.69, "tensor": [[-2.01, -1.06, -0.33], [-0.93, -2.05, -0.37], [-0.06, -0.13, -1.0]]}, {"site": "O7", "mean": -1.73, "tensor": [[-1.92, -1.2, -0.02], [-0.93, -2.28, -0.11], [0.09, -0.11, -1.0]]}, {"site": "O8", "mean": -1.78, "tensor": [[-2.69, 0.85, -0.32], [0.99, -1.67, 0.24], [-0.23, 0.2, -0.98]]}, {"site": "O9", "mean": -1.77, "tensor": [[-2.57, 0.99, -0.36], [1.06, -1.74, 0.11], [-0.17, 0.11, -1.01]]}, {"site": "O10", "mean": -1.61, "tensor": [[-1.36, -0.01, -0.11], [0.16, -1.52, 0.99], [-0.01, 0.82, -1.94]]}, {"site": "O11", "mean": -1.64, "tensor": [[-0.92, 0.01, -0.15], [-0.01, -1.49, 0.78], [0.04, 0.96, -2.51]]}, {"site": "O12", "mean": -1.59, "tensor": [[-2.21, 0.95, -0.35], [0.88, -1.57, 0.05], [-0.08, 0.01, -1.0]]}], "infrared_active_frequencies_cm-1": [29, 52, 61, 70, 83, 103, 109, 124, 126, 136, 148, 155, 157, 165, 170, 190, 192, 208, 254, 272, 283, 320, 336, 340, 413, 423, 432, 465, 469, 475, 560, 569, 586, 601, 618, 624, 643, 652, 669, 939, 954, 964, 991, 1029, 1034, 1117, 1129, 1135, 1187, 1265, 1342], "permittivity_that_each_adds": null, "other_optical_frequencies_cm-1": [36, 62, 65, 93, 97, 113, 121, 131, 140, 153, 160, 167, 181, 181, 203, 208, 235, 253, 289, 302, 317, 410, 424, 434, 464, 468, 473, 560, 573, 589, 599, 615, 618, 638, 651, 661, 890, 907, 976, 997, 1034, 1070, 1110, 1178, 1198, 1216, 1253, 1274], "highest_polar_longitudinal_frequency_cm-1": 1347}, "structure": {"cell": {"a": 4.866, "b": 8.196, "c": 12.192, "alpha": 89.03, "beta": 86.52, "gamma": 73.25}, "sites": [["Sn", "1a", 0, 0, 0], ["Sn", "1b", 0, 0, 0.5], ["Sn", "2i", 0.2101, 0.4787, 0.2439], ["S", "2i", 0.1388, 0.8433, 0.7501], ["S", "2i", 0.3689, 0.2855, 0.5146], ["S", "2i", 0.3654, 0.2787, 0.9579], ["O", "2i", 0.0436, 0.7011, 0.7125], ["O", "2i", 0.0585, 0.0676, 0.1566], ["O", "2i", 0.109, 0.9748, 0.6613], ["O", "2i", 0.1951, 0.3579, 0.6108], ["O", "2i", 0.2065, 0.3582, 0.0564], ["O", "2i", 0.2795, 0.1391, 0.4688], ["O", "2i", 0.2917, 0.1146, 0.9339], ["O", "2i", 0.3139, 0.7768, 0.0243], ["O", "2i", 0.3248, 0.7912, 0.4511], ["O", "2i", 0.3217, 0.3847, 0.8609], ["O", "2i", 0.3746, 0.4025, 0.4241], ["O", "2i", 0.4346, 0.7893, 0.7814]], "relaxed_in": "r²SCAN", "starting_structure": "a calculated one from the Open Quantum Materials Database"}, "ground_state": {"method": "r²SCAN", "program": "dft", "energy_above_hull_meV_per_atom": 1, "magnetic_order": "none"}, "notes_on_the_results": {"notes": ["Light that passes straight through the layers has indices of 1.718 and 1.730, which differ by 0.012.", "The static permittivity is too unsure to count as a result. It rests on a polar vibration so soft, at 29 cm⁻¹, that a small error in the forces would change it by more than a fifth. As calculated, the static permittivity would be principal values of 6.82, 13.8 and 32.5, with a mean of 17.7. The polar vibrations' mean frequency, weighted by what each adds and taken over inverse squares, is only roughly 40 cm⁻¹.", "The lowest optical vibration's kinetic energy is 65% Sn and 26% O, and the highest one's 55% O and 45% S.", "The structure's symmetry forbids piezoelectricity."]}, "run_times": {"this_property": ["r²SCAN DFPT Γ-point phonons, permittivity and Born charges with their ground state (34 atoms, 24 k-points, further k-points of its own for the field's response): 3.5 min on 16 vCPUs (Intel Xeon)."]}}